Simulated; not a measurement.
{"formula": "Ag2Au3In2", "space_group": "C2/m", "property": "Bader charges", "method": {"name": "r²SCAN, with Bader's analysis of the density", "program": "our DFT code", "known_error": "In our tests on over 100 crystals, our DFT code's and VASP's mean charges of an element differed by 0.01 e in the median, and by about 0.3 e at most, in perchlorates, where our DFT code's match a calculation with all the electrons."}, "notes": ["Sites are numbered by element in the order of the structure's list, and are given only where an element's atoms differ by 0.05 e or more.", "A Bader charge is not an oxidation state: in a salt it's usually smaller, and in an alloy it also counts how the atoms share the space.", "Our own script averages the atoms' charges, and gives any maximum of the density on a bond between two like atoms of a non-metal or metalloid to those atoms.", "Electrons between the atoms, as in an electride, count as an atom's unless the density has a maximum there.", "The values leave out spin–orbit coupling."], "structure": {"cell": {"a": 9.278, "b": 4.204, "c": 6.778, "beta": 98.74}, "sites": [["Ag", "4i", 0.1418, 0, 0.4296], ["Au", "2a", 0, 0, 0], ["Au", "4i", 0.2837, 0, 0.8436], ["In", "4i", 0.4247, 0, 0.2685]], "relaxed_in": "r²SCAN", "starting_structure": "a calculated one from the Alexandria database"}, "values": {"mean_charges_e": {"Ag": -0.02, "Au": -0.43, "In": 0.67}, "charges_of_unlike_sites_e": {"Au1": -0.39, "Au2": -0.45}, "mean_basin_volumes_Å3": {"Ag": 17.7, "Au": 20.3, "In": 17.2}}, "ground_state": {"method": "r²SCAN", "program": "our DFT code", "energy_above_hull_meV_per_atom": 71, "magnetic_order": "none"}, "notes_on_the_results": {"notes": ["The remaining notes are on the crystal's structure and ground state.", "The crystal's relaxation began in space group P-1 with 7 atoms in the primitive cell, and ended within 0.03 Å of the higher symmetry of space group C2/m."]}, "run_times": {"this_property": ["Our DFT code, r²SCAN single point with Bader charges (7 atoms, 780 k-points): 23 s on 16 vCPUs (AMD EPYC)."]}}